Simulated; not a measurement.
{"formula": "Y6Pt2Te3Se", "space_group": "C2/m", "property": "orbital make-up of the electronic states", "method": {"name": "r²SCAN+rVV10, with Löwdin's projections of the states", "program": "our DFT code", "known_error": "In our tests on 61 crystals, our DFT code and VASP agreed within 0.05 eV on a centre and 1 point on a share nine times in ten, but another choice of orbitals often changes a share by 10 to 60% of itself, and typically moves a centre by 0.1 eV, or by 0.3 for an early metal's d and 0.7 for a metal's p."}, "notes": ["Our DFT code projects the states on free atoms' orbitals, made orthogonal by Löwdin's method, and our own script averages over energy, so counts and shares are approximate.", "A shell's centre is the mean energy of the middle 80% of its filled states, over all its element's atoms, and its marks are the means around their 10% and 90% points. Its count includes its share of the bonds, so a formally empty shell has one too.", "Energies are from the Fermi level, and states are counted down to −12 eV, or −17 for Y 4d, Te 5s, Te 5p and Se 4p. A shell may have gaps between its marks, so its centre is a mean and needn't be a level. Weight in a distant band can pull a mark far out, and the centre too.", "Densities of states are of both spins, and are converged to about 5%, except beside narrow peaks and in dips. Those at the Fermi level are averaged over about 0.1 eV, so beside a steep edge they take in its tail.", "The rest of the states lies in shells that aren't named, such as most elements' outer s, or in no orbital, as between the atoms. Most metals' empty p shells aren't projected on, so their neighbours' counts and shares take in part of that weight.", "The d shell of Y is wide enough to take in part of the neighbours' states, so its weight in the filled states and at the Fermi level can be too high.", "These states are calculated without spin–orbit coupling, which would split Pt 5d, Se 4p and Te 5p."], "structure": {"cell": {"a": 7.19, "b": 12.48, "c": 7.589, "beta": 108.34}, "sites": [["Y", "4i", 0.2236, 0, 0.2152], ["Y", "8j", 0.247, 0.326, 0.2169], ["Pt", "4g", 0, 0.1677, 0], ["Te", "2c", 0, 0, 0.5], ["Te", "4h", 0, 0.3391, 0.5], ["Se", "2b", 0, 0.5, 0]], "relaxed_in": "r²SCAN+rVV10", "starting_structure": "a calculated one from the Alexandria database"}, "values": {"filled_shells": {"Y 4d": {"electrons_per_atom": 2.0, "centre_eV": -2.96, "lower_mark_eV": -7.0, "upper_mark_eV": -0.3}, "Pt 5d": {"electrons_per_atom": 8.9, "centre_eV": -3.82, "lower_mark_eV": -4.4, "upper_mark_eV": -3.2}, "Te 5s": {"electrons_per_atom": 1.7, "centre_eV": -12.12, "lower_mark_eV": -12.5, "upper_mark_eV": -11.3}, "Te 5p": {"electrons_per_atom": 4.6, "centre_eV": -3.7, "lower_mark_eV": -5.1, "upper_mark_eV": -2.5}, "Se 4p": {"electrons_per_atom": 4.7, "centre_eV": -4.51, "lower_mark_eV": -5.5, "upper_mark_eV": -3.2}}, "states_at_the_fermi_level_per_eV_per_atom": 0.5, "mean_states_per_eV_per_atom_in_ranges_from_the_fermi_level": {"−1.5 to 0 eV": 0.33, "−0.3 to 0 eV": 0.46, "0 to 0.3 eV": 0.7, "0 to 1.5 eV": 0.48}, "shares_at_the_fermi_level_percent": {"Y 4d": 71, "Te 5p": 5, "Pt 5d": 2, "Se 4p": 1, "the rest": 21}, "states_at_the_fermi_level_per_eV_per_atom_of_its_element": {"Y 4d": 0.7, "Pt 5d": 0.062, "Te 5s": 0.006, "Te 5p": 0.11, "Se 4p": 0.049}}, "ground_state": {"method": "r²SCAN+rVV10", "program": "our DFT code", "energy_above_hull_meV_per_atom": 29, "magnetic_order": "none"}, "notes_on_the_results": {"notes": ["Within 1.5 eV of the Fermi level the density of states, per eV and atom and averaged over about 0.1 eV, is highest (0.85) at +0.30 eV. It stays above half of that from −0.08 to +0.72 eV. Unaveraged, it is under 0.002, as in a gap or a very light band, from about −1.98 to −1.18 eV.", "The remaining notes are on the crystal's structure and ground state.", "Spin–orbit coupling takes the ground state's density of states at the Fermi level from 0.50 to 0.40 per eV per atom."]}, "run_times": {"this_property": ["Our DFT code, r²SCAN+rVV10 single point with density of states (12 atoms, 180 k-points, 1,089-point k-mesh for the density of states): 66 s on 16 vCPUs (AMD EPYC)."]}}